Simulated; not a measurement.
{"fragment": "H2O", "formula": "H2O", "covered_by": "O*, 12 in the cell, or 13.2 a nm²", "face": "CoAl(110)", "about": "Part of a network of reactions for the thermal atomic layer deposition of CoAl on itself. The slab was cut from the crystal at rev-vdW-DF2's lattice (a = 2.839 Å), and is 6.2 Å thick, with its lowest 50% of atoms held and Al and Co outermost. It's the face that NiAl and RhAl have lowest in rev-vdW-DF2, and its surface energy is 5% above that of CoAl's own lowest, (210), at the middle of the film's range of chemical potentials. In rev-vdW-DF2's tests of this slab with Cl, CO and an adatom, a finer k-mesh than the energies' moved an energy of adsorption by up to 0.02 eV (0.8%), a wider cell (where the site was the same) by 0.006 eV (0.3%), and more held layers by 0.04 eV (1.9%), where the percentages are of those energies' mean size. The clean slab has no moment in rev-vdW-DF2, but r²SCAN+rVV10 has a magnetic state that is 41 meV an atom lower, which isn't used.", "method": "Plane-wave PAW DFT in our DFT code. rev-vdW-DF2 made the structures and vibrations, from starts that learned potentials proposed, and r²SCAN+rVV10, optB88-vdW and RPBE are single points on those structures. optB88-vdW is close kin to rev-vdW-DF2, so their agreement shows little. RPBE has no dispersion, so it binds large fragments too weakly, to the slab and to each other. A star marks what is adsorbed. Energies are electronic, with no zero-point energy unless they say so. PET-MAD ran with D3 dispersion. The slab is Al32Co32, with its lowest 32 atoms held, in a cell of 0.91 nm² by 22.5 Å, with a dipole correction. Its k-mesh is 2×2 shifted for structures and 3×3 shifted for energies, which are extrapolated from a Gaussian smearing of 0.2 eV. Each energy had a search for lower electronic states. rev-vdW-DF2's also tested for a magnet, and the other methods have spin only where it found one. In a bond or a structure the slab's atoms are marked (s) and the layer's (l), and z is from the slab's highest atom under the layer alone. Atoms count as bonded within 1.22 times the sum of their covalent radii plus 0.1 Å, and hollows of different stacking aren't told apart. Wavenumbers are with the slab held still, so by the reduced mass the stretch of a bond to one of its atoms is too low, by up to about half where that atom is much the lighter. The layer is held still too, so the stretch of a heavy atom's bond to one of its light atoms can be several times too low. The layer's copies are spectators, and whatever the equation names is added to them. Every structure has that same count, which stay whole on the slab but are arranged anew, and its energy is taken against the layer alone, as its own search arranged it, which needn't be the lowest way. What is added can squeeze the spectators into the rest of a small cell, which can cost more than on a wide face at this coverage. Only a metal atom that is added, bare or in a complex, may bond to spectators, and not if one of its ligands is their like. Any other bond to one counts as another species, and so as another step. Whether such a layer would form, or last at a process's temperature, isn't tested here.", "the_layer_alone_in_rev-vdW-DF2": {"copies_by_their_bonds": {"O to 2 Al and 1 Co": 8, "O to 2 Al and 2 Co": 4}, "it_rebuilds_the_face": "It moves atoms of the slab by up to about 1.2 Å."}, "known_errors": ["Against 9 binding energies of H, O and small molecules on Ru, Rh and Ir, derived from measurements, the mean absolute error was 0.33 eV (29% of the mean size) in rev-vdW-DF2, 0.49 (43%) in r²SCAN+rVV10, 0.33 (29%) in optB88-vdW and 0.29 (25%) in RPBE. In rev-vdW-DF2, all of them were too strong. RPBE's error is mostly that of NH₃ and two alkanes, which it binds too weakly or not at all. In rev-vdW-DF2, 7 differences between them of over 0.2 eV (0.61 on average) were 25% off, and 100% had the right sign. So rev-vdW-DF2 missed our pass mark (0.2 eV and 25%, with differences under 50% off and 85% right in sign). Trends between faces are barely tested. No measured case had a halogen, a precursor or a large ligand, or was on Mo or a compound.", "That check is of clean faces. Among spectators only two values were checked, water's binding among O on Ru and CO's barrier to burning among O on Rh (with 0.44 of a layer, against the measured 0.5), and the mean absolute error was 0.18 eV (20% of the mean size) in rev-vdW-DF2, 0.33 (37%) in r²SCAN+rVV10, 0.18 (21%) in optB88-vdW and 0.27 (30%) in RPBE. These are too few for a pass.", "A lower arrangement may exist. A fragment that is no step's reactant has seldom had such a start.", "Of 161 random states and tops on covered faces, a search twice as long from another seed found one lower by over 0.1 eV for 29 (18%), by 1.12 eV at most, and only a higher one for 25. It found one for 1 of the 2 that had none.", "In 14 random cases with no spin in the narrower cells, VASP's r²SCAN+rVV10 gave the saddles' heights over their two ends within 0.008 eV of this program's on average (1.0% of their mean size), and 0.04 eV at worst."], "search": "The learned potential PET-MAD relaxed 128 starts, and then 64 changes to the lowest. Some were set aside, as one of the slab's atoms left its site (6 starts); it bonded to a spectator (1 start). Another learned potential relaxed the lowest again. DFT relaxed 5 of the proposed structures.", "reaction": "H2O(g) → H2O*", "its_energy_eV": {"covered": {"rev-vdW-DF2": -1.61, "optB88-vdW": -1.54, "RPBE": -0.63, "signs": "agree"}, "clean": {"rev-vdW-DF2": -0.45, "r²SCAN+rVV10": -0.48, "optB88-vdW": -0.47, "RPBE": -0.12}}, "rise_from_the_clean_face_eV": {"rev-vdW-DF2": -1.16, "optB88-vdW": -1.07, "RPBE": -0.51, "signs": "agree"}, "in_rev-vdW-DF2": {"bonded": "O to 1 Al", "bonded_on_the_clean_face": "O to 1 Al", "bonds_to_the_slab_Å": {"O1–Al(s)": [1.89]}, "own_bonds_Å": {"O1–H2": 1.02, "O1–H3": 1.02}, "bader_charge_e": -0.05, "bader_charges_e": {"O1": -1.3, "H2": 0.63, "H3": 0.63}, "work_function_eV": {"the_layer_alone": 5.11, "with_it": 4.84}, "moment_of_the_cell_μB": {"the_layer_alone": 0.5, "with_it": 1.63}, "sum_of_the_atoms_moments_without_their_signs_μB": {"about": "Some moments are opposed, so a change in the cell's moment may be one of their order.", "the_layer_alone": 11.5, "with_it": 3.5}, "to_the_nearest_spectators_Å": ["H3–O(l) 1.81", "H2–O(l) 1.82", "O1–O(l) 2.71"], "structure_Å": "O1 0.00 0.00 1.54; H2 -0.04 0.97 1.25; H3 -0.93 -0.29 1.25; Al(s) 1.29 -0.91 0.50; O(l) -2.28 -0.11 0.04; O(l) -0.65 2.19 0.04; O(l) 0.18 -1.87 -0.42"}, "doubts": ["Some of these results are doubtful; see the notes after them."], "notes_on_the_results": {"doubts": ["H2O*, with the layer, moves an atom of the slab by about 1.7 Å, so it doesn't simply lie on the face as that was cut.", "H2O* has a moment, but r²SCAN+rVV10 would make the whole slab a magnet. So that method ran without spin, and its energy includes rev-vdW-DF2's change with spin, of -0.03 eV.", "The layer alone has a moment, but r²SCAN+rVV10 would make the whole slab a magnet. So that method ran without spin, and its energy includes rev-vdW-DF2's change with spin, of -0.57 eV.", "The layer alone has a moment in RPBE that differs from rev-vdW-DF2's by over 2 μB, so that energy may include the slab's own magnetism.", "The layer alone had the program's warning on its electronic state: changed order."]}, "run_times": ["a search for a fragment's layers with the learned potential PET-MAD (80 atoms): 2,320 s on 16 vCPUs (AMD EPYC).", "anneals by molecular dynamics, and relaxations with a learned potential, and not DFT (76 atoms): 79 s on one shared H100.", "relaxations with a learned potential, and not DFT, 2 runs (76 to 79 atoms): 3 s each on one shared H100.", "rev-vdW-DF2 relaxation of a slab in our DFT code, 11 runs (76 to 79 atoms): 44 to 446 s each on 16 vCPUs (AMD EPYC, Intel Xeon).", "rev-vdW-DF2 single point on a slab in our DFT code, with a search for lower electronic states, 6 runs (76 to 79 atoms): 33 to 1,645 s each on 16 vCPUs (AMD EPYC, Intel Xeon).", "a search for a fragment's poses with the learned potential PET-MAD (67 atoms): 130 s on 16 vCPUs (AMD EPYC).", "a search for a fragment's poses among spectators with the learned potential PET-MAD (79 atoms): 608 s on 16 vCPUs (AMD EPYC).", "r²SCAN+rVV10 single point on a slab in our DFT code, with a search for lower electronic states, 2 runs (76 to 79 atoms): 68 to 70 s each on 16 vCPUs (AMD EPYC).", "optB88-vdW single point on a slab in our DFT code, with a search for lower electronic states, 2 runs (76 to 79 atoms): 219 to 255 s each on 16 vCPUs (AMD EPYC).", "RPBE single point on a slab in our DFT code, with a search for lower electronic states, 2 runs (76 to 79 atoms): 166 to 921 s each on 16 vCPUs (AMD EPYC, Intel Xeon).", "rev-vdW-DF2 force constants of an adsorbate by finite differences in our DFT code (79 atoms): 184 s on 16 vCPUs (AMD EPYC)."]}